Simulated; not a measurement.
{"formula": "BaCuO2", "space_group": "P4/mmm", "property": "band gap", "method": {"name": "HSE06, without phonons or spin–orbit coupling", "program": "dft", "known_error": "In our tests on nine magnetic oxides of copper, HSE06's gap was always wider than the measured one, by 1.4 eV on average."}, "notes": ["Whether the gap is direct is judged in the zone of the magnetic cell, which is twice as large as the crystal's primitive cell and folds its bands.", "The remaining notes are on the crystal's structure and ground state.", "Without a U, r²SCAN can turn an insulating oxide or halide with moments into a metal.", "r²SCAN can give a metal moments that are too large, or that the real one lacks, and can choose the wrong order."], "values": {"band_gap_eV": 1.71, "gap_type": "indirect", "least_direct_gap_eV": 2.0, "sizes_of_the_largest_moments_within_atomic_spheres_μB": {"Cu": 0.63}}, "structure": {"cell": {"a": 3.97, "c": 3.826}, "sites": [["Ba", "1a", 0, 0, 0], ["Cu", "1d", 0.5, 0.5, 0.5], ["O", "2e", 0, 0.5, 0.5]], "relaxed_in": "r²SCAN", "starting_structure": "a calculated one from the Alexandria database"}, "ground_state": {"method": "r²SCAN", "program": "dft", "energy_above_hull_meV_per_atom": 66, "band_gap_eV": 0.0, "magnetic_order": "antiferromagnetic"}, "notes_on_the_results": {"notes": ["The structure was relaxed as a metal's, since r²SCAN leaves it no gap.", "The remaining notes are on the crystal's structure and ground state.", "The crystal lies 66 meV per atom above another structure of this formula, one from the Materials Project in space group Cmcm."]}, "run_times": {"this_property": ["HSE06 single point with band energies, 2 runs (8 atoms, 5×5×5 k-mesh, spin-polarised): 40 s (bands at 3 k-points) and 47 s (bands at 5 k-points) on 16 vCPUs (AMD EPYC)."]}}